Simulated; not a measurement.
{"formula": "Sr2SiTe2Se2", "space_group": "P2_1/m", "property": "relaxed structure and formation energy", "method": {"name": "r²SCAN+rVV10", "program": "dft", "known_error": "On compounds with a large volume per atom in our tests, it missed measured formation enthalpies by 0.06 eV per atom and volumes by 1.7% on average. Its competing phases and elements may have used one too. Put on one zero, their energies agreed within 0.13 meV per atom in nine of ten, but about one magnetic run in fifty ended in another state."}, "notes": ["A learned potential took the relaxation's first steps, and DFT finished it. No distortion of lower symmetry was looked for, except any that an order of spins or orbitals brings, so the crystal may be unstable against one.", "The values with spin–orbit coupling rest on a further run, with no atom moved. All the others leave it out.", "The hull is built from a list of measured and predicted phases of these elements, in the same method. Most of those were relaxed by a learned potential and then loosely by DFT, which in a few left the potential's cell as it was.", "A label such as Sr1 counts that element's sites, in the structure's order.", "Our list of phases has no other structure of this formula, so none was compared.", "The gap in r²SCAN+rVV10 is typically 20 to 30% too narrow, by our tests."], "structure": {"cell": {"a": 7.269, "b": 7.02, "c": 8.689, "beta": 107.37}, "sites": [["Sr", "2e", 0.2194, 0.25, 0.0527], ["Sr", "2e", 0.2267, 0.25, 0.5581], ["Si", "2e", 0.7797, 0.25, 0.6942], ["Te", "2e", 0.6016, 0.25, 0.9002], ["Te", "2e", 0.6013, 0.25, 0.4008], ["Se", "4f", 0.0119, 0.4998, 0.2525]], "relaxed_in": "r²SCAN+rVV10", "before_relaxation": {"source": "a calculated one, made by putting other elements into a structure from the Materials Project or the Crystallography Open Database and relaxing it with the learned potential PET-OMat", "space_group": "P2_1/m", "cell": {"a": 7.302, "b": 7.136, "c": 8.853, "beta": 107.53}, "sites": [["Sr", "2e", 0.2125, 0.25, 0.0518], ["Sr", "2e", 0.2261, 0.25, 0.5562], ["Si", "2e", 0.7769, 0.25, 0.6937], ["Te", "2e", 0.5996, 0.25, 0.8977], ["Te", "2e", 0.601, 0.25, 0.4031], ["Se", "4f", 0.012, 0.5021, 0.2524]]}}, "values": {"formation_energy_eV_per_atom": -1.416, "energy_above_hull_meV_per_atom": 0, "cohesive_energy_eV_per_atom": 4.15, "band_gap_eV": 1.31, "gap_is_direct": false, "least_direct_gap_eV": 1.61, "density_g_per_cm3": 4.84, "volume_Å3_per_atom": 30.23, "magnetic_order": "none", "formation_energy_with_spin_orbit_eV_per_atom": -1.411, "band_gap_with_spin_orbit_eV": 1.22, "least_direct_gap_with_spin_orbit_eV": 1.53, "dimensions_of_bonding": 3, "is_polar": false, "nearest_neighbours_Å": {"Si–Se": 2.28, "Si–Te": 2.49, "Sr–Se": 3.15}, "neighbours": {"Sr1": "4 Se (2 at 3.15 and 2 at 3.21 Å), 4 Te (1 at 3.42, 1 at 3.44 and 2 at 3.72 Å) and 1 Si at 3.74 Å [1 more Te at 4.29 Å]", "Sr2": "4 Se (2 at 3.18 and 2 at 3.24 Å) and 4 Te (1 at 3.38, 1 at 3.39 and 2 at 3.71 Å) [1 more Te at 4.34 Å]", "Si": "2 Se at 2.28 Å and 2 Te at 2.49 and 2.50 Å [SiSe₂Te₂ tetrahedron, angles 101 to 121°]", "Te1": "1 Si at 2.50 Å and 4 Sr (1 at 3.38, 1 at 3.42 and 2 at 3.72 Å)", "Te2": "1 Si at 2.49 Å and 4 Sr (1 at 3.39, 1 at 3.44 and 2 at 3.71 Å)", "Se": "1 Si at 2.28 Å and 4 Sr at 3.15 to 3.24 Å"}, "lowest_mixture_of_other_formulas": [{"formula": "Sr2SiSe4", "space_group": "P2_1", "share_of_atoms": 0.5, "formation_energy_eV_per_atom": -1.618, "structure_is_from": "our own calculations"}, {"formula": "SrTe", "space_group": "Fm-3m", "share_of_atoms": 0.286, "formation_energy_eV_per_atom": -2.04, "structure_is_from": "the Materials Project"}, {"formula": "SiTe2", "space_group": "P2_1/c", "share_of_atoms": 0.214, "formation_energy_eV_per_atom": -0.082, "structure_is_by_analogy": true}], "energy_above_that_mixture_meV_per_atom": -7}, "notes_on_the_results": {"notes": ["Through its 4 Te and 4 Se, Sr1 shares faces with 2 Sr, edges with 6 Sr and 3 Si, and corners with 6 Sr and 2 Si. Through its 4 Te and 4 Se, Sr2 shares faces with 2 Sr, edges with 6 Sr and 4 Si, and corners with 6 Sr. Through its 2 Te and 2 Se, Si shares edges with 7 Sr, and corners with 2 Sr.", "The formation energy is relative to fcc Sr (ferromagnetic in r²SCAN+rVV10, unlike the real metal; the moments lower that metal by about 8 meV per Sr atom), diamond Si, trigonal Te and trigonal Se.", "No moments survive from a start with parallel spins.", "The band gap is indirect, from Γ to the zone-boundary point k = (0.5, 0, 0). The least direct gap lies at a point near k = (0.14, 0, 0.01). Here k is in the reciprocal axes of the conventional cell."]}, "run_times": {"relaxation_and_ground_state": ["The learned potential PET-MAD, first guess at the structure, which DFT may not use (14 atoms): 15 s on 4 vCPUs (AMD EPYC).", "r²SCAN+rVV10 single point, 3 runs (14 atoms): from 7 s (18 k-points) to 21 s (96 k-points) on 4 vCPUs, summing to 49 s.", "r²SCAN+rVV10 relaxation (14 atoms, 24 k-points, 6 steps): 27 s on 4 vCPUs (Intel Xeon Platinum 8488C).", "r²SCAN+rVV10 single point with band energies, 4 runs (14 atoms, 24 k-points): from 10 s (bands at 10 k-points) to 61 s (bands at 74 k-points) on 4 vCPUs, summing to 2.0 min.", "r²SCAN+rVV10 single point with band energies (14 atoms, 24 k-points, bands at 10 k-points): 5 s on 16 vCPUs (AMD EPYC).", "r²SCAN+rVV10+SOC single point with band energies (14 atoms, 18 k-points, bands at 15 k-points): 33 s on 16 vCPUs (AMD EPYC).", "Together these used 24 vCPU-minutes."]}}